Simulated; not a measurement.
{"formula": "Ca3Ag3Au2", "space_group": "P-62m", "property": "electric field gradients and quadrupole couplings", "method": {"name": "r²SCAN", "program": "dft", "known_error": "These runs use's own PAW data, which differ from the ground state's."}, "notes": ["The gradients are for atoms at rest. Vzz is the tensor's principal value of largest size. A coupling is the size of eQVzz/h, for the isotope's tabulated quadrupole moment Q (Stone, IAEA, INDC(NDS)-0833, 2021).", "Spin–orbit coupling is left out, which can move the gradients at and beside Au. In our tests it moved some heavy elements' by next to nothing, and Bi's in Bi₂Se₃ by over half."], "caution": "Some of these results are doubtful; see the notes after them.", "values": {"sites": {"Ca": {"Vzz_1e21_V_per_m2": 1.88, "asymmetry": 0.47, "isotope": "43Ca", "quadrupole_coupling_size_MHz": 1.85, "highest_NQR_line_MHz": 0.388}, "Ag": {"Vzz_1e21_V_per_m2": 9.32, "asymmetry": 0.77}, "Au": {"Vzz_1e21_V_per_m2": 21.6, "asymmetry": 0.0, "Vzz_axis": "along c", "isotope": "197Au", "quadrupole_coupling_size_MHz": 286, "highest_NQR_line_MHz": 143}}}, "structure": {"cell": {"a": 7.345, "c": 4.005}, "sites": [["Ca", "3f", 0.3886, 0, 0], ["Ag", "3g", 0.7702, 0, 0.5], ["Au", "2d", "1/3", "2/3", 0.5]], "relaxed_in": "r²SCAN", "starting_structure": "a calculated one from the Alexandria database"}, "ground_state": {"method": "r²SCAN", "program": "dft", "energy_above_hull_meV_per_atom": 20, "magnetic_order": "none"}, "notes_on_the_results": {"notes": ["By Löwdin's projections in the DFT code, Au's d orbitals hold 9.71 electrons, and dxy + dx²−y² − (dxz + dyz)/2 − dz² is +0.01, with z along the axis of Vzz. These counts move charge from anions to cations, so they compare only between sites with like neighbours, and to about 0.03 electron. A positive imbalance makes Vzz more positive, but uneven p orbitals, which aren't counted, often outweigh it.", "The gradient at Au is less sure than the known error says. Those of linear gold(I) were 11 to 38% too small, and those of square-planar gold(III) up to 1.9 mm/s off, most of all where the measured one is near zero.", "At Ca and Ag, a coarser mesh of k-points may change the gradient by up to a quarter, or by 0.04 × 10²¹ V/m² where it is small."]}, "run_times": {"this_property": ["r²SCAN single point with electric field gradients (8 atoms, 2,420 k-points): 3.2 min on 4 vCPUs (Intel Xeon).", "r²SCAN single point with electric field gradients on a coarser k-mesh as a check (8 atoms, 1,296 k-points): 86 s on 4 vCPUs (Intel Xeon).", "r²SCAN single point (8 atoms, 588 k-points): 26 s on 4 vCPUs (AMD EPYC).", "Together these used 20 vCPU-minutes."]}}